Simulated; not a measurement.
{"material": "amorphous Si₈₆N₁₄ at 2.393 g/cm³", "family": "covalent amorphous films", "design": {"base": "Si", "second": "N", "second_percent": 14, "third": null, "third_percent": 0, "fourth": null, "fourth_percent": 0, "packing": 98}, "nominal_atomic_percent": {"N": 14.0, "Si": 86.0}, "method": "One cell of this glass, which learned potentials quenched from the melt and DFT then relaxed. One cell's values scatter about the glass's. Springs hindered gas molecules from forming while it was hot, and where there is Si they also hinder any O from bonding to C or H. The density is an input. So fast a quench leaves far more dangling bonds than a real film has, and the composition may really crystallise or unmix. VASP then calculated the cells in r²SCAN+rVV10 at one k-point, without spin. A cell counts as relaxed if no force is over 0.15 eV/Å. A learned potential proposes how the ions follow a strain or a field, and directions in which it slides are pinned. That can leave one cell's modulus a fifth too high. The moduli are Voigt's averages, an upper bound. Neighbours are counted within 0.4 Å of the sum of their covalent radii but not across four-membered rings, and their means are over the atoms other than hydrogen. The mean bond length averages each kind of bond's median, and leaves out bonds to hydrogen. The formation energy is from the elements' crystals and molecules, whose runs had their own cutoff and k-meshes, with no correction. The electrons' responses are plain r²SCAN's. The spectrum is of independent electrons on a finer mesh, with the empty bands raised by HSE06's shift. The index is at 633 nm, from ε∞ in a finite field, with that spectrum's dispersion. A defect's absorption can pull a cell's index below √ε∞.", "check_against_measurements": {"summary": "Against measurements on deposited films, at their measured densities, this method's mean error, and its root-mean-square error in a change, were: Young's modulus 15% high and 31% (9 cases, and 4 with no value); index 31% high and 76% (10 cases, and 7 with no value); dielectric constant κ 4% low and 23% (13 cases, and 1 with no value). Over amorphous materials of all sorts, they were 1% high and 2% for 50 bond lengths, and 1% high and 13% for 53 coordination numbers. The index did no better than predicting no change. No formation energy or thermal conductivity was compared.", "properties": {"Young's modulus": {"bar": "missed, with an error in a change of 31%, against a bar of 22% and 143% for predicting no change", "least_change_taken_as_resolved": "37%"}, "dielectric constant κ": {"bar": "missed, with an error in a change of 23%, against a bar of 15% and 40% for predicting no change", "least_change_taken_as_resolved": "27%"}, "mean bond length": {"bar": "missed, with an error in a change of 2.7% among films, against a bar of 2% and 22% for predicting no change", "least_change_taken_as_resolved": "4%"}, "mean coordination number": {"bar": "missed, with an error in a change of 13% (15% among films), against a bar of 10% and 69% for predicting no change", "least_change_taken_as_resolved": "17%"}}, "failed": {"refractive index": "an error in a change of 76%, against a bar of 3.5% and 18% for predicting no change"}}, "atoms_in_the_cell": {"N": 14, "Si": 86}, "density_g_per_cm3": 2.393, "youngs_modulus_gpa": 129.123, "mean_coordination": 3.86, "mean_bond_length_angstrom": 2.236, "formation_energy_ev_per_atom": 0.02, "pressure_gpa": -1.539, "bulk_modulus_gpa": 83.197, "shear_modulus_gpa": 52.01, "failures": [], "structure_from_the_learned_potential": {"cubic_cell_side_angstrom": 12.192, "positions_angstrom": {"N": [[11.853, 2.574, 0.003], [9.185, 2.096, 11.477], [10.719, 7.729, 7.317], [7.342, 6.221, 4.434], [9.917, 5.807, 5.443], [9.718, 4.735, 11.831], [8.666, 3.601, 4.156], [10.981, 11.46, 5.383], [10.456, 8.706, 4.558], [0.941, 8.241, 3.586], [10.424, 3.034, 1.961], [3.113, 4.663, 11.862], [9.12, 6.084, 2.7], [0.442, 1.589, 9.689]], "Si": [[0.007, 5.027, 9.036], [10.304, 6.321, 8.33], [0.389, 1.234, 11.402], [12.145, 2.657, 1.738], [8.364, 10.981, 8.568], [10.523, 9.971, 1.254], [5.687, 6.121, 1.465], [1.814, 11.301, 2.51], [9.305, 2.61, 9.759], [5.363, 4.06, 5.548], [1.73, 4.822, 7.421], [8.853, 10.828, 2.702], [6.5, 10.244, 9.751], [11.357, 8.455, 3.019], [6.157, 1.779, 9.616], [8.088, 1.145, 8.433], [2.873, 11.548, 10.098], [7.175, 2.824, 4.664], [0.527, 0.96, 3.251], [3.934, 9.81, 5.141], [11.086, 2.69, 6.616], [0.395, 6.401, 10.855], [9.5, 2.322, 3.248], [3.321, 3.348, 0.868], [9.769, 10.333, 4.81], [0.323, 5.125, 3.794], [10.584, 6.278, 12.109], [7.543, 6.896, 2.787], [4.688, 6.626, 9.559], [4.337, 1.342, 4.158], [6.327, 9.304, 5.251], [7.971, 10.69, 6.241], [8.294, 6.71, 9.496], [1.778, 0.226, 6.734], [7.205, 9.22, 3.045], [2.044, 1.749, 4.847], [5.608, 3.687, 1.184], [6.24, 3.641, 11.081], [6.45, 7.023, 5.719], [3.977, 11.352, 3.379], [0.845, 7.027, 4.97], [5.256, 0.877, 6.268], [1.96, 1.214, 8.892], [11.25, 11.354, 11.534], [1.548, 4.282, 2.085], [4.152, 7.248, 2.913], [7.085, 4.205, 7.214], [3.126, 3.322, 8.628], [5.036, 9.488, 2.388], [4.091, 4.547, 10.416], [9.641, 8.553, 11.702], [7.595, 0.904, 6.12], [8.572, 0.553, 12.031], [10.202, 3.148, 0.219], [3.856, 11.311, 6.871], [9.596, 4.667, 6.786], [5.425, 7.529, 11.681], [6.124, 2.009, 2.769], [5.149, 2.759, 7.632], [4.244, 11.862, 11.954], [11.519, 2.741, 8.972], [1.618, 9.766, 4.376], [1.043, 8.334, 9.602], [10.917, 0.99, 4.856], [6.546, 6.31, 8.02], [11.606, 9.094, 8.037], [8.063, 0.781, 2.133], [2.013, 9.59, 0.864], [0.785, 3.645, 5.597], [4.367, 6.239, 5.078], [4.265, 9.53, 0.242], [0.179, 10.704, 6.191], [10.792, 7.339, 5.642], [10.222, 10.057, 9.763], [1.857, 5.716, 0.319], [1.115, 10.194, 11.012], [1.965, 7.599, 2.046], [10.803, 6.284, 2.284], [2.63, 6.817, 6.534], [3.138, 8.046, 8.538], [8.413, 4.643, 10.594], [2.494, 1.068, 0.543], [8.812, 5.337, 4.221], [4.255, 10.128, 8.806], [7.443, 8.408, 10.924], [6.382, 12.186, 11.071]]}}, "structure_relaxed_by_dft": {"cubic_cell_side_angstrom": 12.192, "positions_angstrom": {"N": [[11.833, 2.538, 0.001], [9.158, 2.027, 11.508], [10.696, 7.766, 7.323], [7.35, 6.255, 4.435], [9.928, 5.851, 5.468], [9.701, 4.689, 11.832], [8.701, 3.645, 4.191], [11.015, 11.442, 5.386], [10.469, 8.723, 4.525], [0.949, 8.202, 3.575], [10.434, 2.996, 1.978], [3.124, 4.713, 11.883], [9.13, 6.109, 2.712], [0.438, 1.584, 9.671]], "Si": [[12.169, 5.021, 9.007], [10.299, 6.346, 8.327], [0.432, 1.242, 11.387], [12.167, 2.61, 1.731], [8.381, 10.963, 8.567], [10.542, 9.979, 1.208], [5.699, 6.17, 1.465], [1.779, 11.211, 2.568], [9.283, 2.556, 9.758], [5.193, 4.033, 5.521], [1.723, 4.818, 7.42], [8.879, 10.858, 2.672], [6.512, 10.179, 9.709], [11.379, 8.451, 2.997], [6.112, 1.783, 9.599], [8.054, 1.115, 8.454], [2.911, 11.525, 10.054], [7.211, 2.934, 4.81], [0.579, 0.918, 3.22], [3.983, 9.881, 5.05], [11.075, 2.664, 6.621], [0.402, 6.357, 10.844], [9.538, 2.345, 3.32], [3.338, 3.389, 0.884], [9.787, 10.345, 4.795], [0.299, 5.101, 3.814], [10.587, 6.225, 12.103], [7.558, 6.923, 2.789], [4.714, 6.591, 9.514], [4.348, 1.374, 4.183], [6.353, 9.332, 5.25], [7.993, 10.712, 6.229], [8.284, 6.659, 9.463], [1.808, 0.213, 6.729], [7.226, 9.256, 3.03], [2.06, 1.734, 4.841], [5.628, 3.737, 1.218], [6.224, 3.634, 11.096], [6.439, 7.051, 5.721], [3.983, 11.424, 3.276], [0.834, 7.004, 4.968], [5.244, 0.86, 6.289], [1.965, 1.197, 8.881], [11.432, 11.29, 11.52], [1.517, 4.272, 2.091], [4.202, 7.325, 2.945], [7.093, 4.118, 7.169], [3.109, 3.305, 8.66], [5.07, 9.558, 2.349], [4.081, 4.552, 10.425], [9.641, 8.51, 11.706], [7.574, 0.933, 6.151], [8.057, 0.899, 12.184], [10.203, 3.111, 0.242], [3.88, 11.279, 6.852], [9.606, 4.673, 6.798], [5.41, 7.521, 11.646], [6.137, 2.146, 2.901], [5.078, 2.753, 7.597], [4.18, 11.864, 11.967], [11.496, 2.723, 8.973], [1.635, 9.727, 4.391], [1.05, 8.273, 9.582], [11.01, 0.979, 4.866], [6.555, 6.248, 7.962], [11.61, 9.109, 8.056], [8.006, 0.831, 2.3], [2.019, 9.588, 0.857], [0.78, 3.608, 5.612], [4.375, 6.246, 5.064], [4.266, 9.513, 0.226], [0.218, 10.687, 6.207], [10.812, 7.376, 5.647], [10.237, 10.046, 9.806], [1.852, 5.744, 0.347], [1.2, 10.13, 10.966], [2.036, 7.612, 2.025], [10.809, 6.266, 2.282], [2.628, 6.806, 6.511], [3.143, 8.004, 8.522], [8.389, 4.6, 10.587], [2.518, 1.188, 0.481], [8.83, 5.375, 4.245], [4.267, 10.078, 8.779], [7.447, 8.355, 10.902], [6.253, 12.143, 10.994]]}}, "run_times": ["melt and quenches on learned NEPs in LAMMPS, and an anneal on PET-MAD-S 1.6, 6 runs (100 atoms): 3,147 to 4,572 s each on 4 vCPUs (AMD EPYC).", "r²SCAN+rVV10 relaxation in VASP, 6 runs (100 atoms): 517 to 1,412 s each on 16 vCPUs (AMD EPYC, Intel Xeon).", "r²SCAN response to a field in VASP, 3 runs (100 atoms): 2,027 to 2,761 s each on 16 vCPUs (AMD EPYC, Intel Xeon).", "r²SCAN+rVV10 force constants in VASP, 2 runs (100 atoms): 625 to 673 s each on 16 vCPUs (AMD EPYC).", "r²SCAN+rVV10 elastic constants in VASP, 5 runs (100 atoms): 1,142 to 1,935 s each on 16 vCPUs (AMD EPYC, Intel Xeon).", "HSE06 levels in VASP, 4 runs (100 atoms): 109 to 137 s each on 16 vCPUs (AMD EPYC).", "r²SCAN optical spectrum in VASP, 4 runs (100 atoms): 468 to 673 s each on 16 vCPUs (AMD EPYC, Intel Xeon).", "r²SCAN response to a field in VASP, with no result: 60 s on 16 vCPUs (Intel Xeon).", "r²SCAN+rVV10 force constants in VASP, with no result: 515 s on 16 vCPUs (AMD EPYC).", "r²SCAN+rVV10 elastic constants in VASP, with no result: 335 s on 16 vCPUs (AMD EPYC)."]}